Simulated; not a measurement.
{"material": "amorphous SiO₂/largely crystalline HfO₂ with an oxide layer of 50% La and 50% Sr", "family": "dipole layers between amorphous silica and largely crystalline hafnia", "design": {"dopant": "La", "codopant": "Sr", "share": 50}, "added_cations_1e14_per_cm2": {"La": 3.63, "Sr": 3.63}, "method": "Learned potentials made this structure. NEP89 quenched the two films, and PET-MAD relaxed them, and then, with every mass set to 25 u, melted the middle of the stack at 5000 K, held it at 3200 K for 4.5 ps, cooled it to 1400 K in 9 ps and then to 100 K, and relaxed it. r²SCAN at 500 eV (PAW, Γ point, dipole correction) then relaxed it for up to 12 steps, towards 0.12 eV/Å. Atoms tagged 0 stayed where the potentials put them, and those tagged 2 moved as one body. The undoped stacks' and crystalline oxides' values were calculated beforehand in the DFT code, with the same PAW files. A threshold shift is the vacuum step of a blank, which is the same stack with a layer of HfO₂, less this stack's.", "check_against_measurements": "This method missed its check: for six elements, differences between mean shifts were 0.32 V off, where 0.25 was allowed and predicting no change gives 0.44. That supports a large change's direction, and not its size. The other quantities are unchecked. Measured with Sr alone, in other stacks: the most negative of five caps of unknown dose (Kirsch et al., Applied Physics Letters, 2008), whose shifts were 0.25 to 0.6 V in size (Sivasubramani et al., VLSI Symposium 2007).", "limits": "There is no silicon channel, gate metal or fixed charge, and the layer was put at the interface by hand. The potentials have no explicit long-range electrostatics. PET-MAD's energies favour large dipoles more than r²SCAN's do, so it probably exaggerates differences between layers. The slab's free faces can set its gap. The melt's height is fixed by an assumed volume for each oxide, which the added thickness mostly repeats.", "note": "This is one small glass. Its step scatters from glass to glass by 0.6 to 1.2 V, depending on the layer, so only the mean of many is a prediction. A state's shares are as the DFT code divides it among the atoms, and another division would give other shares.", "zero_of_the_shifts": "The blank only adds HfO₂ to HfO₂, which should shift nothing, yet its vacuum step lies 0.26 ± 0.05 V from that of the stack with no layer, for an unknown cause. So the zero of these shifts is unsure by about that much, and those from the blank were mostly more negative than the measured ones.", "threshold_shift_of_all_cells_V": {"mean": -0.976, "standard_error": 0.083, "cells": 127, "mean_from_the_stack_with_no_layer": -0.716}, "r2SCAN": {"vacuum_step_hafnia_less_silica_eV": -1.468, "slab_gap_eV": 4.459, "highest_filled_state_shares": {"Si": 0.0, "O": 0.96, "Hf": 0.03, "Sr": 0.0, "La": 0.0}, "lowest_empty_state_shares": {"Si": 0.01, "O": 0.52, "Hf": 0.23, "Sr": 0.05, "La": 0.19}, "threshold_shift_V": -0.133, "largest_force_left_eV_per_angstrom": 0.201, "dopants": {"La": {"effective_coordination_number": 5.04, "oxygen_bond_angstrom": 2.4, "share_of_its_oxygens_on_Si": 0.47, "share_of_its_oxygens_on_Hf": 0.58}, "Sr": {"effective_coordination_number": 4.66, "oxygen_bond_angstrom": 2.494, "share_of_its_oxygens_on_Si": 0.72, "share_of_its_oxygens_on_Hf": 0.39}}, "Si_O_Si_bridges": 41, "oxygens_on_one_Si": 14, "O_O_bonds": 0}, "structure_from_the_learned_potentials": {"cell_angstrom": [10.5, 10.5, 29.0], "elements": "Si Si Si Si O Si O O O O O O O O Si O Si O O O O Si Si O Si O Si Si O Si O Si O O Si O O Si Si O Si O O O Si O Si O O O O O O O O Si O O O Si O O O O O O Si O O O Si O O O O Hf Hf Hf O O Hf O Hf O Hf O O Hf O O Hf Hf O O Hf Hf O O Hf Hf O O O O Hf O O Hf O Hf O O Hf O O O O O O O Hf O O O O Hf Hf O O O O O Hf Hf O O O O O O O O Hf Hf O Sr O Sr Sr O O O O O Sr O La O La La La O", "tags": "101101010100101010011001100100000010100100011100110111110010110101011110122222222111122111122121111111221112212121212212111211212211122212122222111111111111111111", "positions_angstrom": [[5.195, 9.616, 11.6], [0.029, 0.477, 6.074], [2.694, 0.689, 12.586], [1.405, 0.947, 9.718], [0.359, 4.674, 5.435], [10.029, 3.34, 10.459], [9.82, 3.483, 7.457], [9.029, 0.506, 12.243], [0.684, 6.24, 7.644], [6.604, 10.471, 11.652], [0.181, 1.954, 5.422], [3.672, 9.9, 7.726], [0.335, 7.108, 10.038], [10.15, 7.222, 5.446], [4.753, 3.799, 9.373], [7.643, 7.976, 5.524], [10.414, 5.928, 9.021], [6.54, 6.491, 7.322], [8.519, 3.264, 5.154], [4.6, 10.032, 10.156], [3.032, 7.28, 17.654], [5.299, 6.483, 8.334], [2.772, 0.63, 7.124], [3.216, 2.09, 13.213], [8.177, 9.959, 11.33], [7.267, 3.893, 7.376], [9.726, 9.904, 8.595], [3.118, 4.798, 11.619], [4.418, 3.445, 7.825], [9.18, 8.419, 5.95], [9.658, 9.838, 5.274], [4.358, 3.107, 6.255], [4.987, 6.878, 5.243], [2.139, 1.494, 8.353], [0.35, 4.217, 13.166], [1.559, 10.446, 6.282], [5.27, 8.103, 12.042], [0.732, 6.16, 6.014], [6.57, 6.749, 5.733], [5.212, 7.97, 8.919], [3.713, 6.039, 5.906], [9.44, 8.628, 7.569], [3.912, 6.239, 7.51], [5.753, 2.816, 10.105], [3.991, 9.032, 9.053], [2.748, 6.269, 11.083], [8.556, 4.02, 8.331], [9.779, 0.637, 7.518], [4.157, 10.344, 12.662], [10.269, 5.626, 13.648], [2.232, 6.563, 5.513], [0.287, 1.983, 10.19], [5.438, 5.334, 9.458], [8.385, 8.468, 11.877], [8.557, 3.265, 9.755], [9.555, 10.085, 16.52], [7.074, 5.351, 5.083], [8.817, 5.601, 8.654], [9.755, 3.606, 12.036], [9.993, 3.36, 5.845], [0.371, 4.57, 9.817], [2.379, 0.783, 10.987], [3.708, 4.437, 5.558], [0.648, 10.032, 9.378], [3.584, 1.677, 6.166], [1.81, 4.308, 12.479], [7.146, 3.866, 5.751], [3.376, 3.838, 10.297], [2.658, 8.289, 9.538], [8.551, 10.044, 9.716], [1.793, 7.539, 10.696], [5.812, 2.971, 5.521], [1.19, 2.306, 18.84], [0.775, 6.646, 23.864], [7.778, 6.646, 23.857], [4.278, 0.027, 22.386], [6.027, 2.691, 23.487], [7.777, 0.029, 22.388], [6.027, 4.162, 22.094], [9.529, 6.69, 21.901], [9.526, 2.691, 23.494], [3.178, 9.277, 15.829], [6.012, 4.835, 15.204], [6.373, 3.176, 19.08], [0.635, 4.193, 18.559], [6.028, 6.69, 21.901], [9.528, 4.162, 22.103], [1.571, 8.736, 16.898], [1.463, 7.091, 15.595], [4.336, 5.45, 20.286], [9.608, 6.998, 19.763], [7.778, 5.277, 22.384], [7.773, 3.839, 23.914], [0.196, 3.057, 14.304], [0.778, 5.279, 22.39], [2.67, 6.798, 19.664], [4.451, 7.932, 19.646], [9.512, 5.697, 18.186], [2.77, 5.7, 16.41], [2.508, 0.942, 19.672], [2.605, 5.014, 18.528], [1.01, 4.524, 16.604], [2.524, 1.442, 21.904], [2.526, 9.415, 22.103], [9.571, 1.213, 19.623], [5.903, 0.443, 17.949], [0.687, 0.188, 20.304], [0.775, 0.029, 22.39], [6.029, 1.439, 21.904], [6.184, 6.945, 19.882], [2.523, 6.693, 21.906], [2.596, 10.076, 18.243], [4.277, 5.278, 22.385], [6.059, 5.736, 18.273], [4.279, 6.644, 23.86], [9.759, 8.439, 16.499], [9.526, 9.413, 22.098], [4.278, 3.836, 23.912], [4.321, 0.113, 20.315], [6.028, 9.411, 22.097], [5.886, 1.272, 19.679], [7.762, 0.572, 20.252], [7.832, 5.502, 20.272], [0.776, 1.396, 23.865], [9.242, 0.231, 17.962], [7.782, 4.456, 18.464], [2.527, 2.691, 23.49], [0.631, 10.457, 16.208], [7.776, 9.088, 23.914], [0.774, 9.089, 23.915], [0.724, 5.457, 20.235], [3.952, 2.392, 19.304], [4.559, 4.153, 18.67], [2.526, 7.941, 23.491], [4.278, 9.086, 23.914], [0.777, 3.839, 23.917], [7.622, 4.417, 16.465], [7.777, 1.396, 23.864], [7.862, 7.961, 19.475], [4.276, 1.394, 23.859], [2.527, 4.164, 22.101], [9.526, 1.442, 21.907], [6.027, 7.94, 23.487], [9.526, 7.94, 23.487], [4.311, 4.104, 16.679], [10.285, 9.065, 13.391], [0.872, 7.809, 19.095], [3.364, 7.945, 13.723], [2.012, 1.758, 15.409], [9.277, 3.144, 18.967], [6.529, 3.243, 14.061], [1.575, 0.14, 13.553], [8.651, 0.124, 15.299], [4.29, 6.103, 15.134], [6.975, 6.511, 12.02], [1.581, 8.335, 12.044], [4.714, 9.182, 17.545], [4.5, 4.73, 12.457], [9.461, 6.099, 15.7], [5.269, 2.457, 12.252], [8.656, 1.963, 13.966], [7.236, 6.129, 14.433]]}, "structure_after_r2SCAN": {"cell_angstrom": [10.5, 10.5, 29.0], "elements": "Si Si Si Si O Si O O O O O O O O Si O Si O O O O Si Si O Si O Si Si O Si O Si O O Si O O Si Si O Si O O O Si O Si O O O O O O O O Si O O O Si O O O O O O Si O O O Si O O O O Hf Hf Hf O O Hf O Hf O Hf O O Hf O O Hf Hf O O Hf Hf O O Hf Hf O O O O Hf O O Hf O Hf O O Hf O O O O O O O Hf O O O O Hf Hf O O O O O Hf Hf O O O O O O O O Hf Hf O Sr O Sr Sr O O O O O Sr O La O La La La O", "tags": "101101010100101010011001100100000010100100011100110111110010110101011110122222222111122111122121111111221112212121212212111211212211122212122222111111111111111111", "positions_angstrom": [[5.348, 9.579, 11.639], [0.029, 0.477, 6.074], [2.86, 0.648, 12.479], [1.444, 0.935, 9.72], [0.359, 4.674, 5.435], [10.058, 3.332, 10.438], [9.82, 3.483, 7.457], [9.091, 0.693, 12.27], [0.684, 6.24, 7.644], [6.691, 10.537, 11.71], [0.181, 1.954, 5.422], [3.672, 9.9, 7.726], [0.347, 7.138, 10.032], [10.15, 7.222, 5.446], [4.824, 3.768, 9.343], [7.643, 7.976, 5.524], [10.413, 5.944, 9.017], [6.54, 6.491, 7.322], [8.519, 3.264, 5.154], [4.748, 9.972, 10.184], [3.732, 6.772, 17.569], [5.299, 6.483, 8.334], [2.772, 0.63, 7.124], [3.417, 2.067, 13.076], [8.275, 10.104, 11.386], [7.267, 3.893, 7.376], [9.726, 9.904, 8.595], [3.112, 4.784, 11.423], [4.418, 3.445, 7.825], [9.18, 8.419, 5.95], [9.658, 9.838, 5.274], [4.358, 3.107, 6.255], [4.987, 6.878, 5.243], [2.139, 1.494, 8.353], [0.332, 4.513, 12.96], [1.559, 10.446, 6.282], [5.622, 8.075, 12.094], [0.732, 6.16, 6.014], [6.57, 6.749, 5.733], [5.21, 7.964, 8.903], [3.713, 6.039, 5.906], [9.44, 8.628, 7.569], [3.912, 6.239, 7.51], [5.852, 2.817, 10.086], [4.039, 9.063, 9.065], [2.798, 6.176, 10.688], [8.556, 4.02, 8.331], [9.779, 0.637, 7.518], [4.22, 10.208, 12.658], [10.235, 5.97, 13.287], [2.232, 6.563, 5.513], [0.399, 2.011, 10.279], [5.442, 5.305, 9.422], [8.574, 8.641, 11.982], [8.601, 3.215, 9.728], [10.514, 9.87, 16.432], [7.074, 5.351, 5.083], [8.817, 5.601, 8.654], [9.75, 3.677, 12.006], [9.993, 3.36, 5.845], [0.373, 4.582, 9.8], [2.508, 0.696, 10.893], [3.708, 4.437, 5.558], [0.637, 10.048, 9.393], [3.584, 1.677, 6.166], [1.786, 4.422, 12.299], [7.146, 3.866, 5.751], [3.446, 3.696, 10.261], [2.658, 8.4, 9.529], [8.583, 10.084, 9.75], [1.864, 7.509, 10.62], [5.812, 2.971, 5.521], [2.013, 1.693, 18.982], [1.667, 5.986, 23.758], [8.67, 5.985, 23.751], [5.17, -0.634, 22.281], [6.919, 2.031, 23.381], [8.67, -0.632, 22.282], [6.919, 3.502, 21.988], [10.422, 6.03, 21.796], [10.419, 2.03, 23.388], [3.864, 8.616, 15.565], [6.73, 4.636, 15.584], [7.214, 2.496, 18.898], [1.492, 3.544, 18.54], [6.921, 6.029, 21.796], [10.42, 3.502, 21.997], [2.375, 8.284, 16.737], [2.098, 6.411, 15.599], [5.285, 4.797, 20.171], [10.464, 6.327, 19.701], [8.67, 4.616, 22.278], [8.666, 3.178, 23.808], [0.273, 3.623, 14.33], [1.67, 4.618, 22.284], [3.523, 6.25, 19.578], [5.354, 7.265, 19.44], [10.375, 5.063, 18.082], [3.503, 5.163, 16.393], [3.402, 0.238, 19.556], [3.455, 4.484, 18.488], [1.953, 3.744, 16.604], [3.416, 0.782, 21.799], [3.418, 8.754, 21.997], [10.496, 0.601, 19.587], [6.727, -0.33, 17.818], [1.583, -0.518, 20.201], [1.668, -0.632, 22.284], [6.921, 0.779, 21.798], [7.046, 6.249, 19.746], [3.416, 6.033, 21.8], [3.526, 9.381, 18.122], [5.17, 4.617, 22.28], [6.938, 5.088, 18.008], [5.171, 5.983, 23.754], [10.648, 8.241, 16.115], [10.418, 8.753, 21.992], [5.17, 3.176, 23.807], [5.207, -0.523, 20.231], [6.92, 8.751, 21.992], [6.782, 0.559, 19.516], [8.646, -0.066, 20.163], [8.661, 4.797, 20.141], [1.669, 0.736, 23.759], [10.036, -0.318, 17.93], [8.663, 3.756, 18.318], [3.419, 2.03, 23.384], [1.613, 10.216, 16.38], [8.668, 8.427, 23.809], [1.666, 8.428, 23.809], [1.561, 4.797, 20.168], [4.791, 1.702, 19.097], [5.381, 3.485, 18.592], [3.418, 7.281, 23.385], [5.17, 8.425, 23.808], [1.67, 3.179, 23.811], [8.535, 3.693, 16.306], [8.67, 0.736, 23.758], [8.718, 7.272, 19.368], [5.169, 0.734, 23.753], [3.42, 3.503, 21.995], [10.419, 0.782, 21.802], [6.92, 7.279, 23.381], [10.418, 7.28, 23.382], [5.102, 3.604, 16.614], [10.55, 9.015, 13.326], [1.684, 7.191, 19.131], [3.76, 7.265, 13.484], [2.186, 1.751, 15.212], [10.14, 2.506, 18.866], [6.964, 3.447, 13.97], [1.632, 0.269, 13.407], [9.723, 0.194, 15.292], [5.031, 5.769, 15.218], [7.569, 6.633, 12.557], [1.838, 8.126, 12.08], [5.557, 8.429, 17.186], [4.388, 4.868, 12.404], [10.17, 5.779, 15.687], [5.454, 2.675, 12.262], [8.987, 2.066, 14.108], [7.861, 6.178, 15.071]]}, "run_times": ["melt and quench of 2 cells with the learned potential PET-MAD, 64 runs (162 atoms): 2,197 to 5,242 s each on 4 vCPUs (AMD EPYC, Intel Xeon).", "r²SCAN relaxation, 128 runs (162 atoms): 117 to 1,333 s each on 16 vCPUs (AMD EPYC, Intel Xeon).", "HSE06 single point, 4 runs (162 atoms): 443 to 691 s each on 16 vCPUs (AMD EPYC)."]}